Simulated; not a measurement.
{"formula": "KS2", "space_group": "I-42d", "property": "refractive index and optical absorption", "method": {"name": "r²SCAN+rVV10 by independent particles, moved to HSE06's gap, without excitons, local fields, phonons or spin–orbit coupling", "program": "dft", "known_error": "In our tests on 54 crystals with direct gaps over 1.2 eV, it missed the refractive index measured below the gap by 3% on average, while Abbe numbers were about a quarter too high, and absorption near the edge was often only half the measured."}, "notes": ["Local fields, which are strong in a molecule or a molecular ion, would lower the index most along its bonds, and can halve the birefringence.", "The onsets share the error of HSE06's gap. In our tests on 150 semiconductors to which it gave 1 to 4 eV, HSE06 missed the measured gap by 0.3 eV on average, and was up to about 1 eV too narrow in ionic ones.", "Coordinates of k are in the reciprocal axes of the conventional cell.", "The remaining notes are on the crystal's structure and ground state.", "The gap in r²SCAN+rVV10 is typically 20 to 30% too narrow, by our tests."], "values": {"refractive_index_at_long_wavelengths": 1.98, "electronic_permittivity": 3.91, "refractive_index_at_589_nm": 2.07, "refractive_index_at_589_nm_by_polarisation": {"across c": 2.14, "along c": 1.9}, "birefringence_at_long_wavelengths": 0.197, "birefringence_at_589_nm": 0.241, "abbe_number": 13, "onset_of_direct_absorption_at_1_per_μm_eV": 3.19, "onset_above_band_gap_eV": 0.07, "onset_of_direct_absorption_at_10_per_μm_eV": 3.75, "direct_absorption_at_589_nm_per_μm": 0, "efficiency_of_an_ideal_solar_cell_0.5_μm_thick_by_direct_absorption_percent": 2.8}, "structure": {"cell": {"a": 10.36, "c": 12.43}, "sites": [["K", "8c", 0, 0, 0.1685], ["K", "8d", 0.2943, 0.25, 0.125], ["S", "16e", 0.0543, 0.2456, 0.2974], ["S", "16e", 0.1113, 0.6516, 0.6406]], "relaxed_in": "r²SCAN+rVV10", "starting_structure": "a guess, made by putting other elements into another crystal's structure, and relaxing or resizing it with learned potentials"}, "ground_state": {"method": "r²SCAN+rVV10", "program": "dft", "energy_above_hull_meV_per_atom": 9, "magnetic_order": "none"}, "notes_on_the_results": {"notes": ["Every transition is moved up by 0.83 eV, which makes the least direct gap 3.15 eV, as in HSE06. The band gap in HSE06 is 3.12 eV, and without phonons nothing is absorbed between the two.", "The transition across r²SCAN+rVV10's least direct gap, at a point near k = (0.17, 0.17, 0), is weak: its Kane energy 2|p|²/m is 0.01 eV, as a mean over polarisations (0.01 across c and 0.02 along c). That is summed over the 2 transitions within about 0.03 eV of the lowest. The first transition at that point whose mean Kane energy is 1 eV or more lies 2.63 eV higher.", "The polarisations' onsets lie close together: their spread, from where one reaches 1 per μm to where all do, is 0.03 eV.", "Up to 10 eV, the mean ε₂, smoothed by 0.1 eV, has peaks of 3.4 at 4.1 eV, 2.7 at 5.9 eV, 5.0 at 7.7 eV and 6.1 at 9.2 eV.", "Sunlight (AM1.5G) offers 1.3 mA/cm² above the band gap of 3.12 eV, of which a film 500 nm thick on a mirror, with no reflection at its front, absorbs 1.1. With only the radiative loss of a perfect absorber with that gap, a film's efficiency would be 2.8%."]}, "run_times": {"this_property": ["HSE06 single point with band energies (24 atoms, 16 k-points, bands at 4 k-points): 1.7 min on 16 vCPUs (Intel Xeon).", "r²SCAN+rVV10 single point with independent-particle optics (24 atoms, 3×3×3 k-mesh, 203 bands, k·p interpolation between the k-points): 2.3 min on 4 vCPUs (Intel Xeon).", "r²SCAN+rVV10 single point with independent-particle optics (24 atoms, 3×3×3 k-mesh, 1 k-point for the optics, 44 empty bands): 87 s on 4 vCPUs (Intel Xeon).", "Together these used 42 vCPU-minutes."]}}